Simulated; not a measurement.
{"formula": "AgInZrS4", "space_group": "Imma", "property": "lattice thermal conductivity", "of": {"temperature_K": 600}, "method": {"name": "the phonons' Boltzmann equation with three-phonon, four-phonon and isotope scattering, and wave-like tunnelling between branches, on forces from r²SCAN", "program": "The DFT code, phono3py 4.13 and FourPhonon 1.3, with our own scripts for the force constants", "known_error": "In our tests near 300 K, some in PBEsol, crystals that were too anharmonic for this method or had imaginary modes came out at 0.3 to 4 times the measured value."}, "notes": ["The crystal is taken as perfectly ordered, and any mixing of its elements on one kind of site, as in a solid solution, would usually lower the conductivity, and greatly if their masses differ widely.", "An element's sites are numbered in the order in which the structure lists them.", "Wavevectors q are in the reciprocal axes of the conventional cell.", "The remaining notes are on the crystal's structure and ground state.", "r²SCAN puts Cu's and Ag's filled d levels too high, so such a compound's gap is typically 0.6 to 1.1 eV too narrow, and can close."], "caution": "Some of these results are doubtful; see the notes after them.", "values": {"conductivity_W_per_m_K": null}, "structure": {"cell": {"a": 7.541, "b": 7.606, "c": 11.089}, "sites": [["Ag", "4e", 0, 0.25, 0.621], ["In", "4a", 0, 0, 0], ["Zr", "4c", 0.25, 0.25, 0.25], ["S", "8h", 0, 0.0195, 0.2469], ["S", "8i", 0.2334, 0.25, 0.0151]], "relaxed_in": "r²SCAN", "starting_structure": "a calculated one from the Alexandria database"}, "ground_state": {"method": "r²SCAN", "program": "dft", "energy_above_hull_meV_per_atom": 17, "magnetic_order": "none"}, "notes_on_the_results": {"notes": ["The conductivity isn't settled, since in displacements as large as thermal motion's at 600 K the cubic forces are 30.7% of the harmonic ones, and we trust force constants of the lattice at rest only up to 30%. The fitted force constants give no imaginary phonon.", "Its phonons' widths are on average 14.1% of their frequencies, where we trust this perturbation theory only up to 8%. The solution itself came to 0.78 W/(m K), as a mean over directions. That and the figures below may be far off, and count as no values. In our tests, crystals that were too anharmonic mostly came out at 0.4 to 0.9 times their measured conductivities, but CuI at 4 times. The force constants were fitted to the forces in 100 randomly displaced supercells, with Born charges found by perturbation theory with r²SCAN.", "By direction, the solution came to 0.95 W/(m K) along a, 0.69 along b and 0.69 along c.", "The heat capacity is 1.79 MJ/(m³ K). In displacements as large as classical thermal motion's, the cubic forces are 31% of the harmonic ones. The strongest bonds set that figure, which says little of a loosely held atom. Over all the modes, most of which carry little heat, the phonons' widths are on average 14.1% of their frequencies. Four-phonon collisions make 28% of the scattering of those that carry the heat.", "Half of the heat is carried by phonons below 34 cm⁻¹, and nine tenths below 157, in a spectrum that reaches 355. Half is carried by free paths of over 6.1 nm, in modes that hold 0.79% of the heat capacity. Half is carried by phonons that are faster than 2.0 km/s, and half by those that live longer than 3.3 ps. These medians follow whichever modes still carry the heat, so more scattering can raise them.", "By frequency, in steps of 25 cm⁻¹ from zero, the shares of the heat are 31, 36, 6, 10, 5, 2, 2, 2, 1 and 2%, with 4% above 250. By branch, counted from the lowest at each wavevector, the first 6 carry 24, 31, 6, 6, 1 and 1%, and the other 36 together 31%.", "These are the 8 modes with the largest shares of the heat on this mesh of 490 wavevectors, each with its number of equivalent wavevectors, its frequency, speed and lifetime, and their joint share: branch 2 at q = (1/7, 0, 0), ×2, 16 cm⁻¹, 2.4 km/s, 34 ps, 4.4%; branch 1 at q = (0, 0, 1/5), ×2, 14 cm⁻¹, 2.2 km/s, 37 ps, 3.8%; branch 2 at q = (0, 0, 1/5), ×2, 15 cm⁻¹, 2.3 km/s, 29 ps, 3.2%; branch 2 at q = (1/7, 1/7, 1/5), ×8, 27 cm⁻¹, 2.2 km/s, 9.4 ps, 3.0%; branch 2 at q = (0, 1/7, 0), ×2, 15 cm⁻¹, 2.4 km/s, 20 ps, 2.4%; branch 3 at q = (0, 1/7, 0), ×2, 29 cm⁻¹, 4.4 km/s, 5.5 ps, 2.4%; branch 1 at q = (1/7, 0, 1/5), ×4, 17 cm⁻¹, 2.0 km/s, 16 ps, 2.4%; branch 1 at q = (1/7, 1/7, 0), ×4, 21 cm⁻¹, 2.1 km/s, 13 ps, 2.2%. The modes nearest Γ also stand for the longer waves that the mesh misses, so their shares, and those of the lowest frequencies, depend on the mesh. The four-phonon rates are sampled at random, so the lifetime and share of a mode that is scattered mostly that way can be far off.", "It would be 29% higher without four-phonon scattering, the same with one isotope of each element, and the same by relaxation times. Tunnelling between modes gives 42% of it, or 0.33 W/(m K), which is left out of the shares of the heat above. Our own correction for the longest sound waves, which phono3py's mesh samples poorly, gives 9% of the conductivity. In grains of 100 nm, whose walls scatter every phonon, it is 0.71 W/(m K), or 91% as much. That includes 0.33 W/(m K) of tunnelling, which was calculated again with the walls' scattering added to the modes' widths. Of the heat in those grains, tunnelling aside, half is carried below 38 cm⁻¹ and nine tenths below 178, and the lowest three branches carry 55%. With tunnelling, the conductivity within such a grain is 0.88 W/(m K) along a, 0.64 along b and 0.61 along c. Tunnelling isn't calculated again for the mean values without four-phonon scattering and with one isotope of each element, but is held at 0.33 W/(m K).", "By the fitted force constants, the lowest optical mode at Γ is 33 cm⁻¹, with 77% of its kinetic energy on In and 14% on Zr; and the lowest mode of the waves that double the cell, at q = (0, 1/2, 1/2), is 26 cm⁻¹, with 29% of its kinetic energy on In, 27% on Zr, 23% on Ag and 21% on S (13% on S1). Under 40 cm⁻¹ the fit can be off by tens of cm⁻¹, and can hide a weak instability. A mode can be low because its atoms are heavy, so these shares needn't show which atom is held most loosely.", "At 600 K its phonons are strongly damped. Heat then also shifts their frequencies, which is left out, and can change the value by a third or more.", "A separate calculation of its harmonic spectrum, by frozen waves, found no imaginary mode at its own wavevectors."]}, "run_times": {"this_property": ["Drawing of randomly displaced supercells: 2 s on 4 vCPUs (Intel Xeon).", "r²SCAN single point, 104 runs: from 11 s (42 atoms, 9 k-points) to 66 s (70 atoms, 12 k-points) on 16 vCPUs (Intel Xeon), summing to 43 min.", "r²SCAN DFPT permittivity and Born charges with their ground state (14 atoms, 72 k-points, 6×6×6 k-mesh for the density and further k-points of its own for the field's response): 3.1 min on 16 vCPUs (Intel Xeon).", "phono3py and FourPhonon, phonon Boltzmann transport with three-phonon scattering and randomly sampled four-phonon processes, after a fit of force constants to given forces (14 atoms, 490 three-phonon q-points): 4.2 min on 16 vCPUs (AMD EPYC).", "Together these used 14 vCPU-hours."]}}